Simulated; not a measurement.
{"formula": "MgMnGe2O6", "space_group": "C2/c", "property": "surface energy and band edges", "of": {"face": "(1 1 0)", "termination": "O, with Mn at 0.46 Å beneath it as cut"}, "method": {"name": "r²SCAN+U (U = 1.7 eV on Mn) on a slab, with HSE06 for the band edges that are marked so", "program": "dft", "known_error": "Magnets with a gap are untested, and on ten faces of other crystals ionisation energies were on average 0.8 eV too low in r²SCAN and 0.4 eV off in HSE06, and up to 1.7 and 1.1 too low. No slab in those tests had a U."}, "notes": ["The slab was started in the crystal's magnetic order, and no other was tried at the face.", "The moments are sizes, for each element's outermost atoms, however deep those lie. Each is within a sphere whose radius is about 0.4 of its atom's shortest bond, so a change in that bond at the face changes the value by that alone.", "The cut breaks 11.6 Mn–O (2.17 to 2.23 Å) and 5.8 Mg–O (2.12 Å) bonds per nm², for the two new faces together.", "With a U, the d or f electrons at a face may have several states, and no other was sought.", "The slab is bare and stoichiometric. A learned potential (PET-OMat) chose its cut and starting positions, from which r²SCAN+U relaxed it, with its middle held. A reconstruction may have been missed.", "The remaining notes are on the crystal's structure and ground state.", "In our tests on oxides of divalent Mn or Ni, the gap in r²SCAN with a U was mostly too narrow, by up to 1.8 eV.", "r²SCAN+U can choose the wrong magnetic order, or give one to a crystal that really has none."], "caution": "The crystal's structure or ground state is in some doubt; see the notes after the results.", "structure": {"cell": {"a": 9.729, "b": 9.165, "c": 5.192, "beta": 100.08}, "sites": [["Mg", "4e", 0, 0.2272, 0.25], ["Mn", "4e", 0, 0.593, 0.25], ["Ge", "8f", 0.1977, 0.0935, 0.786], ["O", "8f", 0.1147, 0.2358, 0.6115], ["O", "8f", 0.1206, 0.4024, 0.1429], ["O", "8f", 0.1407, 0.0688, 0.0974]], "relaxed_in": "r²SCAN+U (U = 1.7 eV on Mn)", "starting_structure": "a calculated one from the Materials Project", "slab": {"atoms": 60, "thickness_A": 19.9, "surface_cell": {"a": 5.19, "b": 6.68, "gamma": 82.7}}}, "values": {"surface_energy_J_per_m2": 0.83, "ionisation_energy_eV": 5.92, "electron_affinity_eV": 4.11, "ionisation_energy_hse06_eV": 6.56, "electron_affinity_hse06_eV": 3.78, "gap_at_face_eV": 1.8, "tensile_surface_stress_averaged_over_directions_N_per_m": 1.7, "outer_atoms_move_out_from_slab_middle_A": {"O": -0.02}, "moment_within_spheres_of_topmost_atoms_μB": {"Mn": 3.98}, "their_moment_within_spheres_in_the_crystal_μB": {"Mn": 4.21}}, "ground_state": {"method": "r²SCAN+U", "program": "dft", "energy_above_hull_meV_per_atom": 16, "magnetic_order": "antiferromagnetic"}, "notes_on_the_results": {"notes": ["The remaining notes are on the crystal's structure and ground state.", "The crystal lies 16 meV per atom above another structure of this formula, one built by analogy with a form of CaMgGe₂O₆, in space group C2/c too but with its atoms arranged differently."]}, "run_times": {"this_property": ["The learned potential PET-OMat, first guess at the structure, which DFT may not use (20 atoms): 15 s on 4 vCPUs (AMD EPYC).", "The learned potential PET-OMat, screening and relaxations of candidate slabs, 4 runs: from 83 s (at most 96 atoms, 1 face) to 8.2 min (at most 200 atoms, 3 faces) on 16 vCPUs, summing to 18 min.", "r²SCAN+U relaxation in a fixed cell, 6 runs (spin-polarised, cell with vacuum): from 43 s (40 atoms, 12 k-points, 5 steps) to 2.6 min (100 atoms, 8 k-points, 3 steps) on 16 vCPUs, summing to 7.5 min.", "r²SCAN+U single point, 10 runs (spin-polarised): from 15 s (20 atoms, 72 k-points) to 85 s (100 atoms, 12 k-points, cell with vacuum) on 16 vCPUs, summing to 6.7 min.", "r²SCAN+U single point, 2 runs (20 atoms, spin-polarised): 17 s (45 k-points) and 33 s (48 k-points) on 4 vCPUs (AMD EPYC).", "r²SCAN+U single point with band energies, 3 runs (spin-polarised, cell with vacuum): from 2.0 min (80 atoms, 9 k-points, bands at 20 k-points) to 3.0 min (100 atoms, 12 k-points, bands at 22 k-points) on 16 vCPUs (AMD EPYC), summing to 7.1 min.", "r²SCAN+U single point with band energies (20 atoms, 36 k-points, bands at 1 k-point, spin-polarised): 18 s on 4 vCPUs (AMD EPYC).", "HSE06 single point with band energies (20 atoms, 36 k-points, bands at 1 k-point, spin-polarised): 34 s on 16 vCPUs (AMD EPYC).", "HSE06 single point, 3 runs (spin-polarised, cell with vacuum): from 83 s (40 atoms, 6 k-points) to 2.5 min (60 atoms, 6 k-points) on 16 vCPUs (AMD EPYC), summing to 6.1 min.", "Together these used 12 vCPU-hours.", "These runs were for 3 cuts of its faces together."]}}